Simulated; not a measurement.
{"formula": "C10H7Br5O2", "space_group": "Cc", "property": "electric field gradients and quadrupole couplings", "method": {"name": "r²SCAN+rVV10", "program": "dft", "known_error": "In our tests on 74 crystals, 83 quadrupole couplings of various elements lay typically 10% from the measured ones, and within 25% four times in five, though small ones can be far off."}, "notes": ["The gradients are for atoms at rest. Vzz is the tensor's principal value of largest size. A coupling is the size of eQVzz/h, for the isotope's tabulated quadrupole moment Q (Stone, IAEA, INDC(NDS)-0833, 2021). A site's number counts its element's sites in the structure's order.", "Our tests had no ²H. Where water or a CH₃, NH₃ or NH₄ group turns, a measured coupling is an average, and can be far smaller.", "The remaining notes are on the crystal's structure and ground state.", "In a crystal of molecules, the gap in r²SCAN+rVV10 was typically 35 to 45% narrower than by G₀W₀ in our tests."], "caution": "Some of these results are doubtful; see the notes after them.", "values": {"sites": {"C1": {"Vzz_1e21_V_per_m2": -2.48, "asymmetry": 0.97}, "C2": {"Vzz_1e21_V_per_m2": -2.03, "asymmetry": 0.93}, "C3": {"Vzz_1e21_V_per_m2": 5.13, "asymmetry": 0.16}, "C4": {"Vzz_1e21_V_per_m2": 3.44, "asymmetry": 0.96}, "C5": {"Vzz_1e21_V_per_m2": 1.86, "asymmetry": 0.16}, "C6": {"Vzz_1e21_V_per_m2": -2.54, "asymmetry": 0.96}, "C7": {"Vzz_1e21_V_per_m2": -1.47, "asymmetry": 0.97}, "C8": {"Vzz_1e21_V_per_m2": 0.63, "asymmetry": 0.53}, "C9": {"Vzz_1e21_V_per_m2": 2.21, "asymmetry": 0.89}, "C10": {"Vzz_1e21_V_per_m2": 2.38, "asymmetry": 0.82}, "H1": {"Vzz_1e21_V_per_m2": 2.78, "asymmetry": 0.03, "isotope": "2H", "quadrupole_coupling_size_MHz": 0.192, "highest_NQR_line_MHz": 0.145}, "H2": {"Vzz_1e21_V_per_m2": 2.55, "asymmetry": 0.04, "isotope": "2H", "quadrupole_coupling_size_MHz": 0.176, "highest_NQR_line_MHz": 0.134}, "H3": {"Vzz_1e21_V_per_m2": 2.68, "asymmetry": 0.09, "isotope": "2H", "quadrupole_coupling_size_MHz": 0.185, "highest_NQR_line_MHz": 0.143}, "H4": {"Vzz_1e21_V_per_m2": 2.77, "asymmetry": 0.04, "isotope": "2H", "quadrupole_coupling_size_MHz": 0.191, "highest_NQR_line_MHz": 0.145}, "H5": {"Vzz_1e21_V_per_m2": 2.72, "asymmetry": 0.06, "isotope": "2H", "quadrupole_coupling_size_MHz": 0.188, "highest_NQR_line_MHz": 0.144}, "H6": {"Vzz_1e21_V_per_m2": 2.77, "asymmetry": 0.03, "isotope": "2H", "quadrupole_coupling_size_MHz": 0.191, "highest_NQR_line_MHz": 0.145}, "H7": {"Vzz_1e21_V_per_m2": 2.68, "asymmetry": 0.09, "isotope": "2H", "quadrupole_coupling_size_MHz": 0.185, "highest_NQR_line_MHz": 0.143}, "O1": {"Vzz_1e21_V_per_m2": 14.9, "asymmetry": 0.42, "isotope": "17O", "quadrupole_coupling_size_MHz": 9.25, "highest_NQR_line_MHz": 2.69}, "O2": {"Vzz_1e21_V_per_m2": -15.0, "asymmetry": 0.02, "isotope": "17O", "quadrupole_coupling_size_MHz": 9.29, "highest_NQR_line_MHz": 2.79}, "Br1": {"Vzz_1e21_V_per_m2": 81.7, "asymmetry": 0.18, "Vzz_axis": "towards a neighbouring C", "isotope": "79Br", "quadrupole_coupling_size_MHz": 610, "highest_NQR_line_MHz": 307}, "Br2": {"Vzz_1e21_V_per_m2": 83.0, "asymmetry": 0.17, "Vzz_axis": "towards a neighbouring C", "isotope": "79Br", "quadrupole_coupling_size_MHz": 619, "highest_NQR_line_MHz": 311}, "Br3": {"Vzz_1e21_V_per_m2": 80.6, "asymmetry": 0.19, "Vzz_axis": "towards a neighbouring C", "isotope": "79Br", "quadrupole_coupling_size_MHz": 602, "highest_NQR_line_MHz": 303}, "Br4": {"Vzz_1e21_V_per_m2": 79.3, "asymmetry": 0.15, "Vzz_axis": "towards a neighbouring C", "isotope": "79Br", "quadrupole_coupling_size_MHz": 592, "highest_NQR_line_MHz": 297}, "Br5": {"Vzz_1e21_V_per_m2": 79.9, "asymmetry": 0.18, "Vzz_axis": "towards a neighbouring C", "isotope": "79Br", "quadrupole_coupling_size_MHz": 596, "highest_NQR_line_MHz": 300}}}, "structure": {"cell": {"a": 4.472, "b": 22.547, "c": 13.169, "beta": 90.64}, "sites": [["C", "4a", 0, 0.0632, 0], ["C", "4a", 0.0753, 0.1663, 0.8868], ["C", "4a", 0.1435, 0.1379, 0.4047], ["C", "4a", 0.1643, 0.1272, 0.2269], ["C", "4a", 0.1825, 0.1081, 0.0397], ["C", "4a", 0.212, 0.1598, 0.9821], ["C", "4a", 0.3389, 0.1014, 0.14], ["C", "4a", 0.3577, 0.1367, 0.4935], ["C", "4a", 0.3607, 0.4318, 0.4049], ["C", "4a", 0.4014, 0.3802, 0.348], ["H", "4a", 0.0416, 0.3323, 0.9823], ["H", "4a", 0.0553, 0.3761, 0.64], ["H", "4a", 0.0668, 0.1827, 0.3878], ["H", "4a", 0.2374, 0.15, 0.5617], ["H", "4a", 0.3845, 0.0549, 0.1566], ["H", "4a", 0.4468, 0.0922, 0.5062], ["H", "4a", 0.449, 0.3904, 0.9166], ["O", "4a", 0.2974, 0.1153, 0.3158], ["O", "4a", 0.4359, 0.3443, 0.7179], ["Br", "4a", 0.1278, 0.495, 0.3539], ["Br", "4a", 0.129, 0.2363, 0.8117], ["Br", "4a", 0.2192, 0.3728, 0.219], ["Br", "4a", 0.4386, 0.4943, 0.0796], ["Br", "4a", 0.438, 0.2228, 0.0384]], "relaxed_in": "r²SCAN+rVV10", "starting_structure": "a measured one from the Crystallography Open Database"}, "ground_state": {"method": "r²SCAN+rVV10", "program": "dft", "energy_above_hull_meV_per_atom": 237, "magnetic_order": "none"}, "notes_on_the_results": {"notes": ["By Löwdin's projections, Br1's p orbital along the axis of Vzz holds 1.15 electrons, and the two across it 1.94 each on average; Br2's p orbital along the axis of Vzz holds 1.13 electrons, and the two across it 1.93 each on average; Br3's p orbital along the axis of Vzz holds 1.16 electrons, and the two across it 1.93 each on average. These counts move charge from anions to cations, so they compare only between sites with like neighbours, and to about 0.03 electron. In our tests such counts followed large changes of a gradient, but not always those of about 10%.", "Where the asymmetry is near 1, Vzz's sign and axis say little."]}, "run_times": {"this_property": ["r²SCAN+rVV10 single point with electric field gradients (48 atoms, 81 k-points): 42 s on 16 vCPUs (Intel Xeon).", "r²SCAN+rVV10 single point (48 atoms, 81 k-points): 45 s on 16 vCPUs (AMD EPYC).", "Together these used 23 vCPU-minutes."]}}